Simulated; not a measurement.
{"formula": "Cu3PSe4", "space_group": "Pmn2_1", "property": "Seebeck coefficient against doping and temperature", "of": {"carriers": "holes"}, "method": {"name": "Boltzmann equation at a constant relaxation time, on r²SCAN's bands with spin–orbit coupling", "program": "The DFT code and BoltzTraP2 26.3.1", "known_error": "In our tests on 18 doped crystals with gaps under 1 eV in r²SCAN, it missed 76 measured coefficients by 24 μV/K in the median, and nine in ten by under 100."}, "notes": ["BoltzTraP2 interpolated the bands from 135 k-points that symmetry leaves distinct, and misses further points near the edges by about 2 meV.", "The undoped values hang on the gap, and the coefficient above all on the assumption that electrons and holes have the same relaxation time. At 300 K they hold only for a perfect crystal, since a real one's defects can outnumber so few carriers.", "Each mass is that of one parabolic band with as many holes and the same conductivity or Seebeck coefficient. Those are of the holes alone, and count the undoped crystal's own among them.", "The values without an axis are for grains of all orientations side by side.", "While one sign of carrier conducts, the coefficient depends on how the relaxation time changes with energy, and not on its length. The second set of values has scattering in proportion to the density of states, which in doped crystals missed measurements by more, nearly always falling short, and sometimes had the wrong sign.", "Doping only moves the Fermi level in the static crystal's bands, which is crude at 10²¹ per cm³. Phonon drag and polarons are left out, and whether the crystal can be so doped or so heated isn't calculated.", "The remaining notes are on the crystal's structure and ground state.", "r²SCAN puts Cu's and Ag's filled d levels too high, so such a compound's gap is typically 0.6 to 1.1 eV too narrow, and can close."], "caution": "Some of these results are doubtful; see the notes after them.", "structure": {"cell": {"a": 7.675, "b": 6.668, "c": 6.377}, "sites": [["Cu", "2a", 0, 0.1539, 0], ["Cu", "4b", 0.2465, 0.3242, 0.4897], ["P", "2a", 0, 0.8275, 0.4989], ["Se", "2a", 0, 0.1453, 0.623], ["Se", "2a", 0, 0.8214, 0.1423], ["Se", "4b", 0.2427, 0.6639, 0.6168]], "relaxed_in": "r²SCAN", "starting_structure": "a measured one from the Crystallography Open Database"}, "values": {"net_doping_per_cm3": [1e+18, 1e+19, 1e+20, 1e+21], "seebeck_coefficient_microvolt_per_K": {"300 K": [438, 251, 122, 54], "600 K": [-23, 359, 225, 104], "900 K": [-92, 45, 276, 142]}, "seebeck_coefficient_with_scattering_by_density_of_states_microvolt_per_K": {"300 K": [339, 162, 35, 21], "600 K": [-271, 34, 105, 36], "900 K": [-174, -172, 62, 53]}, "seebeck_coefficient_by_axis_microvolt_per_K": {"a": {"300 K": [414, 225, 98, 52], "600 K": [-17, 336, 204, 100], "900 K": [-143, -7, 256, 135]}, "b": {"300 K": [487, 298, 144, 42], "600 K": [-45, 371, 231, 93], "900 K": [-39, 88, 279, 140]}, "c": {"300 K": [487, 297, 149, 65], "600 K": [-12, 398, 257, 116], "900 K": [-38, 105, 306, 153]}}, "conductivity_over_relaxation_time_1e18_per_ohm_m_s": {"300 K": [0.046, 0.43, 3.1, 23], "600 K": [0.12, 0.32, 2.8, 22], "900 K": [0.79, 0.77, 2.5, 20]}, "conductivity_over_relaxation_time_by_axis_1e18_per_ohm_m_s": {"a": {"300 K": [0.093, 0.84, 4.8, 29], "600 K": [0.18, 0.51, 4.0, 28], "900 K": [1.2, 1.2, 3.4, 25]}, "b": {"300 K": [0.023, 0.23, 2.3, 16], "600 K": [0.094, 0.23, 2.1, 15], "900 K": [0.54, 0.54, 1.8, 14]}, "c": {"300 K": [0.022, 0.22, 2.2, 22], "600 K": [0.089, 0.23, 2.2, 22], "900 K": [0.6, 0.61, 2.2, 20]}}, "undoped_seebeck_coefficient_microvolt_per_K": {"300 K": -370, "600 K": -183, "900 K": -107}, "undoped_seebeck_coefficient_with_scattering_by_density_of_states_microvolt_per_K": {"300 K": -519, "600 K": -262, "900 K": -174}, "undoped_seebeck_coefficient_by_axis_microvolt_per_K": {"a": {"300 K": -250, "600 K": -183, "900 K": -157}, "b": {"300 K": -478, "600 K": -189, "900 K": -53}, "c": {"300 K": -453, "600 K": -176, "900 K": -53}}, "undoped_conductivity_over_relaxation_time_1e18_per_ohm_m_s": {"300 K": 0.0023, "600 K": 0.13, "900 K": 0.8}, "undoped_conductivity_over_relaxation_time_by_axis_1e18_per_ohm_m_s": {"a": {"300 K": 0.003, "600 K": 0.2, "900 K": 1.2}, "b": {"300 K": 0.0021, "600 K": 0.11, "900 K": 0.55}, "c": {"300 K": 0.0017, "600 K": 0.099, "900 K": 0.61}}, "undoped_carriers_of_each_sign_per_cm3": {"300 K": 8400000000000000.0, "600 K": 1.2e+18, "900 K": 1.1e+19}, "fermi_level_below_the_valence_band_top_eV": {"300 K": [-0.07, 0.0, 0.08, 0.26], "600 K": [-0.18, -0.09, 0.04, 0.24], "900 K": [-0.2, -0.17, -0.03, 0.21]}, "conductivity_mass_in_electron_masses": {"300 K": [0.61, 0.65, 0.91, 1.2], "600 K": [0.91, 0.92, 1.0, 1.3], "900 K": [1.1, 1.1, 1.2, 1.4]}, "seebeck_mass_in_electron_masses": {"300 K": [0.65, 0.68, 0.99, 1.8], "600 K": [1.1, 1.1, 1.3, 1.9], "900 K": [1.5, 1.5, 1.5, 1.9]}, "highest_power_factor_over_relaxation_time_1e10_W_per_m_K2_s": {"300 K": 7.0, "600 K": 23, "900 K": 41}, "doping_at_that_power_factor_per_cm3": {"300 K": 4e+20, "600 K": 1e+21, "900 K": 1e+21}, "seebeck_coefficient_at_that_power_factor_microvolt_per_K": {"300 K": 78, "600 K": 104, "900 K": 142}, "with_a_coefficient_of_at_least_100_microvolt_per_K": {"highest_power_factor_over_relaxation_time_1e10_W_per_m_K2_s": {"300 K": 6.0}, "doping_at_that_power_factor_per_cm3": {"300 K": 2e+20}, "seebeck_coefficient_at_that_power_factor_microvolt_per_K": {"300 K": 101}}, "gap_of_these_bands_eV": 0.31}, "ground_state": {"method": "r²SCAN", "program": "dft", "energy_above_hull_meV_per_atom": 0, "magnetic_order": "none"}, "notes_on_the_results": {"notes": ["The undoped crystal's own electrons and holes change the coefficient by 10 μV/K or more up to 10¹⁹ per cm³ at 600 K and up to 10²⁰ at 900 K, and the second set's often at heavier doping and lower temperature too. Those values, of which some even have their sign reversed, hang on the gap, and on giving electrons and holes the same relaxation time. r²SCAN usually makes a gap too narrow. HSE06 gives these bands a gap of 1.02 eV.", "The bands have a gap of 0.31 eV, against a gap of 0.34 eV without spin–orbit coupling.", "Within 0.3 eV of their top, the valence bands have maxima at Γ (one valley), at Γ (one valley, 0.10 eV lower), at the zone-boundary point k = (0, 0.5, 0) (one valley, 0.13 eV lower) and at Γ (one valley, 0.24 eV lower). Here k is in the reciprocal axes of the conventional cell. Valleys with a barrier of under 15 meV between them count as one.", "The highest power factor is sought among the dopings of 10¹⁷ to 10²¹ per cm³ that give the coefficient the carriers' own sign, and leave the Fermi level within 0.5 eV of the gap. At 600 and 900 K it is still rising at one of those limits. At 300 K its coefficient is under 100 μV/K in size, so the carriers' own conduction of heat would leave a poor thermoelectric."]}, "run_times": {"this_property": ["r²SCAN+SOC single point with band energies, 4 runs (16 atoms, 72 k-points): from 36 s (bands at 9 k-points) to 1.8 min (bands at 98 k-points) on 16 vCPUs (AMD EPYC), summing to 4.3 min.", "BoltzTraP2, band interpolation and Boltzmann transport (16 atoms, 18 bands, 135 irreducible k-points): 12 s on 4 vCPUs (AMD EPYC).", "BoltzTraP2, band interpolation and search for valleys (16 atoms, 18 bands, 135 irreducible k-points): 9 s on 4 vCPUs (AMD EPYC).", "Together these used 70 vCPU-minutes."]}}